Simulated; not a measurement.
{"formula": "YOF", "space_group": "R-3m", "property": "a dopant's or impurity's charge states, levels and formation energy", "of": {"defect": "interstitial Ni"}, "series": ["Guests between the atoms in YOF (R-3m)", "Ni between the atoms in different crystals"], "results": {"r²SCAN": {"method": {"name": "r²SCAN supercell at one k-point, searched from several starting structures in PBEsol, corrected for its size, and set against HSE06's band edges, with the energies of the states that are stable or nearly so from a larger supercell of 132 atoms", "program": "VASP 6.6.1 for the supercells and the alignment of the band edges, and our DFT code for the host's permittivities, gap in HSE06 and competing phases, with our own scripts for the search, the relaxations and the size correction", "known_error": "As it's run here, against 10 measured levels of interstitials (all in Si or Ge), this method was 0.08 eV off on average, or 7% of the gap (18% at worst), where guessing mid-gap is 27% off. Any that it didn't find in the gap (2) count as at its edge. That passed our mark. The tests of the method as it's run here weren't blind: the calculation, and our rules for which values count, were refined after results on those cases had been seen, though nothing was fitted to them. Formation energies were checked only for 8 interstitial 3d metals in Si, and were 0.43 eV (16%) from measured ones on average, and mostly too low.", "formation_energies": "They are VASP's, all lowered by 0.05 eV, which is our DFT code's difference from it on single points at a charge of +1, each with its own elements. That is because VASP's PAW files here are lighter. At a charge of +4 the shifted energy still lies about 0.15 eV above our DFT code's."}, "values": {"host_band_gap_in_HSE06_eV": 6.64, "stable_charges": [4, 3, 2, 1, 0, -2], "transition_levels": [{"charges": "+4/+3", "above_valence_band_eV": 0.41, "below_conduction_band_eV": 6.23}, {"charges": "+3/+2", "above_valence_band_eV": 0.9, "below_conduction_band_eV": 5.74}, {"charges": "+2/+1", "above_valence_band_eV": 2.75, "below_conduction_band_eV": 3.88}, {"charges": "+1/0", "above_valence_band_eV": 4.48, "below_conduction_band_eV": 2.16}, {"charges": "0/-2", "above_valence_band_eV": 5.72, "below_conduction_band_eV": 0.92}], "formation_energy_with_fermi_level_at_valence_band_top_eV": {"+4": -3.94, "+3": -3.53, "+2": -2.64, "+1": 0.12, "0": 4.6, "-1": 10.44, "-2": 16.04}, "formation_energy_with_fermi_level_in_mid_gap_eV": 3.44, "growth_for_these_energies": {"favours_the_defect": "most", "chemical_potentials_from_elements_at_0_K_eV": {"Ni": 0.0}, "in_equilibrium_with": ["elemental Ni"]}, "unpaired_electrons": {"+4": 0, "+3": 1, "+2": 2, "+1": 1, "0": 0, "-2": 0}, "capture_of_a_carrier": {"charge_before": 2, "captures": "electron", "zero_phonon_line_eV": 3.88, "relaxation_energy_eV": 1.58, "mean_phonon_energy_meV": null, "huang_rhys_factor": null, "classical_barrier_to_nonradiative_capture_eV": null, "emission_peak_if_radiative_eV": 2.3, "emission_width_at_300_K_eV": 0.76}}, "bader_charges": {"method": "Bader's partition of r²SCAN's density in our DFT code, on VASP's structures and spins, in units of e. They are usually much smaller than formal charges.", "by_the_cell's_charge": {"+4": {"guest": 1.33, "nearest_neighbours": [{"element": "O", "count": 6, "mean_charge": -1.21, "in_the_perfect_crystal": -1.44}]}, "+3": {"guest": 1.2, "nearest_neighbours": [{"element": "O", "count": 6, "mean_charge": -1.29, "in_the_perfect_crystal": -1.44}]}, "+2": {"guest": 1.07, "nearest_neighbours": [{"element": "O", "count": 6, "mean_charge": -1.38, "in_the_perfect_crystal": -1.44}, {"element": "F", "count": 2, "mean_charge": -0.84, "in_the_perfect_crystal": -0.85}]}, "+1": {"guest": 0.73, "nearest_neighbours": [{"element": "O", "count": 2, "mean_charge": -1.4, "in_the_perfect_crystal": -1.44}, {"element": "F", "count": 6, "mean_charge": -0.84, "in_the_perfect_crystal": -0.85}]}, "0": {"guest": 0.23, "nearest_neighbours": [{"element": "O", "count": 2, "mean_charge": -1.4, "in_the_perfect_crystal": -1.44}]}, "−2": {"guest": -0.55, "nearest_neighbours": [{"element": "Y", "count": 3, "mean_charge": 2.14, "in_the_perfect_crystal": 2.29}, {"element": "O", "count": 3, "mean_charge": -1.42, "in_the_perfect_crystal": -1.44}]}}}, "second_code": {"method": "Our DFT code repeated the stable states in r²SCAN as single points on VASP's structures and spins, with its own PAW files and its own energies of the elements. It then searched each for a lower electronic state, with the spin free and the atoms held. The structures, the band edges, any change in a larger supercell and any hydrogen-like estimate are taken from the first calculation, so those aren't checked.", "levels_above_valence_band": {"(+4/+3)": {"VASP_eV": 0.41, "dft_eV": 0.46, "difference_as_percent_of_the_gap": 0.7}, "(+3/+2)": {"VASP_eV": 0.9, "dft_eV": 0.95, "difference_as_percent_of_the_gap": 0.8}, "(+2/+1)": {"VASP_eV": 2.75, "dft_eV": 2.8, "difference_as_percent_of_the_gap": 0.7}, "(+1/0)": {"VASP_eV": 4.48, "dft_eV": 4.53, "difference_as_percent_of_the_gap": 0.8}, "(0/−2)": {"VASP_eV": 5.72, "dft_eV": 5.7, "difference_as_percent_of_the_gap": -0.3}}, "formation_energy_from_the_elements_in_mid_gap": {"VASP_eV": 3.49, "dft_eV": 3.44, "difference_as_percent": -1.5}, "search_by_charge": {"+4": "It found no state more than 0.05 eV lower.", "+3": "It found no state more than 0.05 eV lower.", "+2": "It found no state more than 0.05 eV lower.", "+1": "It found no state more than 0.05 eV lower.", "0": "It found no state more than 0.05 eV lower.", "−2": "It found no state more than 0.05 eV lower."}}, "g0w0": {"method": "Our DFT code ran G₀W₀ from r²SCAN, without spin–orbit coupling, on the host's own cell, with a k-mesh of 8×8×4, and on the defect's closed shells, with the supercell's 66 sites and one k-point. A closed shell's quasiparticle gives the level with the atoms held, and our own code corrects that for the cell's size, taking its charge as a point. VASP's energy of the relaxation that follows is added where an electron leaves, and subtracted where one arrives. A level that takes several electrons at once is the mean of its steps. These levels weren't converged in the cell's size or checked against measurements, and a d or f level can depend strongly on the functional from which G₀W₀ starts.", "host's_gap_eV": 7.62, "levels": {"(+4/+3)": {"r²SCAN's_level_as_percent_of_HSE06's_gap": 6, "G₀W₀'s_level_above_its_valence_band_eV": 0.76, "as_percent_of_its_gap": 10, "steps": [{"from_charge": 4, "to_charge": 3, "G₀W₀'s_level_with_the_atoms_held_eV": 2.1, "r²SCAN's_relaxation_energy_eV": 1.53, "change_in_a_larger_supercell_eV": 0.18}]}, "(+1/0)": {"r²SCAN's_level_as_percent_of_HSE06's_gap": 67, "G₀W₀'s_level_above_its_valence_band_eV": 5.19, "as_percent_of_its_gap": 68, "steps": [{"from_charge": 0, "to_charge": 1, "G₀W₀'s_level_with_the_atoms_held_eV": 3.96, "r²SCAN's_relaxation_energy_eV": 1.22, "change_in_a_larger_supercell_eV": 0.02}]}}}}, "HSE06": {"method": {"name": "HSE06 supercell at one k-point, with the atoms relaxed from where r²SCAN left them after a search in PBEsol, and also from where the other hybrid did, and corrected for its size, with r²SCAN's changes of energy in a larger supercell of 132 atoms", "program": "Our DFT code, after the semilocal runs in VASP 6.6.1, with our own scripts for the search, the relaxations and the size correction", "known_error": "As it's run here, against 9 measured levels of interstitials (all in Si or Ge), this method was 0.13 eV off on average, or 12% of the gap (28% at worst), where guessing mid-gap is 26% off. Any that it didn't find in the gap (2) count as at its edge. That missed our pass mark, since it lacked over a fifth of the levels. It gave no value for 1 more. The tests of the method as it's run here weren't blind: the calculation, and our rules for which values count, were refined after results on those cases had been seen, though nothing was fitted to them."}, "values": {"host_band_gap_eV": 6.64, "stable_charges": [4, 3, 2, 1, 0, -2], "transition_levels": [{"charges": "+4/+3", "above_valence_band_eV": 0.18, "below_conduction_band_eV": 6.46}, {"charges": "+3/+2", "above_valence_band_eV": 0.61, "below_conduction_band_eV": 6.02}, {"charges": "+2/+1", "above_valence_band_eV": 2.7, "below_conduction_band_eV": 3.94}, {"charges": "+1/0", "above_valence_band_eV": 5.05, "below_conduction_band_eV": 1.59}, {"charges": "0/-2", "above_valence_band_eV": 5.86, "below_conduction_band_eV": 0.78}], "capture_of_a_carrier": {"charge_before": 2, "captures": "electron", "zero_phonon_line_eV": 3.94, "relaxation_energy_eV": 1.69, "mean_phonon_energy_meV": null, "huang_rhys_factor": null, "classical_barrier_to_nonradiative_capture_eV": null, "emission_peak_if_radiative_eV": 2.26, "emission_width_at_300_K_eV": 0.79}}}, "DD-RSH-CAM": {"method": {"name": "DD-RSH-CAM supercell at one k-point, with the atoms relaxed from where r²SCAN left them after a search in PBEsol, and also from where the other hybrid did, and corrected for its size, with r²SCAN's changes of energy in a larger supercell of 132 atoms", "program": "Our DFT code, after the semilocal runs in VASP 6.6.1, with our own scripts for the search, the relaxations and the size correction", "known_error": "As it's run here, against 9 measured levels of interstitials (all in Si or Ge), this method was 0.23 eV off on average, or 20% of the gap (54% at worst), and mostly too high, where guessing mid-gap is 26% off. Any that it didn't find in the gap (2) count as at its edge. That missed our pass mark, since it lacked over a fifth of the levels. It gave no value for 1 more. The tests of the method as it's run here weren't blind: the calculation, and our rules for which values count, were refined after results on those cases had been seen, though nothing was fitted to them."}, "values": {"host_band_gap_eV": 8.52, "stable_charges": [4, 2, 1, -1, -2], "further_charges_may_be_stable": true, "transition_levels": [{"charges": "+4/+2", "above_valence_band_eV": 1.29, "below_conduction_band_eV": 7.23}, {"charges": "+2/+1", "above_valence_band_eV": 4.77, "below_conduction_band_eV": 3.75}, {"charges": "+1/-1", "above_valence_band_eV": 7.15, "below_conduction_band_eV": 1.38}, {"charges": "-1/-2", "above_valence_band_eV": 8.24, "below_conduction_band_eV": 0.29}], "capture_of_a_carrier": {"charge_before": 1, "captures": "hole", "zero_phonon_line_eV": 4.77, "relaxation_energy_eV": 1.29, "mean_phonon_energy_meV": null, "huang_rhys_factor": null, "classical_barrier_to_nonradiative_capture_eV": null, "emission_peak_if_radiative_eV": 3.48, "emission_width_at_300_K_eV": null}}}}, "agreement": "The functionals r²SCAN, HSE06 and DD-RSH-CAM agree that this defect can turn positive (a donor level) or negative (an acceptor level), but not on its charges: in r²SCAN and HSE06 it is stable at a charge of +4, +3, +2, +1, 0 and −2; in DD-RSH-CAM at +4, +2, +1, −1 and −2. A level counts here however deep it is, and needn't dope the crystal. Further charges may be stable in DD-RSH-CAM. Of the levels that can be compared, (+2/+1) differs most: r²SCAN, HSE06 and DD-RSH-CAM put it 41%, 41% and 56% of the way up their gaps, and differ by 15% of the gap. These results aren't independent: the hybrids start from r²SCAN's structures and spins, or from each other's, and try no other charge, and r²SCAN takes HSE06's band edges.", "formation_energy_from_the_elements_in_mid_gap": {"about": "The guest comes from its element at 0 K, and any atom that it replaces returns to its own, so no compound limits their chemical potentials. The Fermi level is in the middle of HSE06's gap, and each method has its own lowest charge there. The elements have r²SCAN's structures and magnetic orders in each method, but for weak moments and moves worth under 0.05 eV, and any change that r²SCAN found in a larger supercell is added in each. Unless it's noted otherwise, the r²SCAN and rev-vdW-DF2 values are VASP's, shifted by our DFT code's difference from it on single points in r²SCAN. The HSE06 value comes from the same code and supercells as its levels, with no dispersion forces. The rev-vdW-DF2 value comes from single points in VASP on r²SCAN's structures and spins, at each charge within 0.5 eV of the lowest in r²SCAN. HSE06's and rev-vdW-DF2's formation energies haven't been checked against measurements. HSE06's value rests on elemental Ni, and a hybrid is poorly suited to a magnetic metal.", "r²SCAN": {"program": "VASP, shifted towards our DFT code", "charge": 1, "energy_eV": 3.44}, "HSE06": {"program": "our DFT code", "charge": 1, "energy_eV": 2.67, "by_charge_with_fermi_level_at_valence_band_top_eV": {"+4": -4.14, "+3": -3.96, "+2": -3.34, "+1": -0.65, "0": 4.4, "−2": 16.13}}, "rev-vdW-DF2": {"program": "VASP, shifted towards our DFT code", "charge": 1, "energy_eV": 3.86}, "agreement": {"on_the_sign": "they agree", "spread_eV": 1.19, "spread_as_percent_of_the_mean_size": 36}}, "explaining_quantities": {"about": "These are for the first supercell, and the charges that came out stable, except those whose energy is only an estimate. Each functional relaxes from the last one's structure, and stops once it's predicted to gain under 8 meV more (16 in r²SCAN, after its first step), so distances may be a few hundredths of an Å off its own minimum, or still the last one's. One k-point can split bonds that should be equal, by as much as 6% for a soft centre in a narrow gap, and so a splitting of that size doesn't show a real distortion. A guest's move off its site may be false too. Orbitals are Kohn–Sham ones at the supercell's one k-point, which misses the band edges, and count from that functional's own valence-band top with no correction for the cell's charge, so they aren't transition levels. The nearest atoms needn't all be bonded.", "host_band_edges_on_r²SCAN's_structure_with_the_mean_potentials_aligned": {"r²SCAN": {"valence_band_top_eV": 0.0, "conduction_band_bottom_eV": 5.5}, "HSE06": {"valence_band_top_eV": -0.74, "conduction_band_bottom_eV": 5.89}}, "host_static_permittivity_in_r²SCAN_principal_values": [11.8, 12.6, 12.6], "r²SCAN": {"moments_and_shares": "within VASP's atomic spheres", "by_charge": {"+4": {"nearest_atoms_Å": {"O": [1.96, 1.96, 1.97, 1.97, 1.97, 1.98]}, "largest_move_of_a_host_atom_Å": 0.42, "the_cell's_moment_μB": 0, "highest_filled_orbital": {"eV": -0.16, "percent_on_the_guest": 0}, "lowest_empty_orbital": {"eV": 1.24, "percent_on_the_guest": 51}}, "+3": {"nearest_atoms_Å": {"O": [1.95, 1.95, 1.95, 1.96, 2.3, 2.31]}, "largest_move_of_a_host_atom_Å": 0.42, "the_cell's_moment_μB": 1, "moment_on_the_guest_μB": 0.82, "highest_filled_orbital": {"eV": 0.0, "percent_on_the_guest": 25}, "lowest_empty_orbital": {"eV": 1.45, "percent_on_the_guest": 48}}, "+2": {"nearest_atoms_Å": {"O": [2.16, 2.16, 2.17, 2.17, 2.19, 2.19], "F": [2.63, 2.63]}, "largest_move_of_a_host_atom_Å": 0.21, "the_cell's_moment_μB": 2, "moment_on_the_guest_μB": 1.5, "highest_filled_orbital": {"eV": 0.22, "percent_on_the_guest": 29}, "lowest_empty_orbital": {"eV": 2.7, "percent_on_the_guest": 77}}, "+1": {"nearest_atoms_Å": {"O": [1.99, 1.98], "F": [2.34, 2.35, 2.37, 2.38, 2.4, 2.4]}, "largest_move_of_a_host_atom_Å": 0.31, "the_cell's_moment_μB": 1, "moment_on_the_guest_μB": 0.9, "highest_filled_orbital": {"eV": 2.69, "percent_on_the_guest": 94}, "lowest_empty_orbital": {"eV": 4.13, "percent_on_the_guest": 81}}, "0": {"nearest_atoms_Å": {"O": [1.95, 1.95], "F": [2.48, 2.49]}, "largest_move_of_a_host_atom_Å": 0.36, "the_cell's_moment_μB": 0, "highest_filled_orbital": {"eV": 3.44, "percent_on_the_guest": 83}, "lowest_empty_orbital": {"eV": 5.58, "percent_on_the_guest": 2}}, "-2": {"no_atom_moved_in_this_functional": true, "nearest_atoms_Å": {"O": [2.07, 2.33, 2.34], "Y": [2.42, 2.48, 2.49]}, "largest_move_of_a_host_atom_Å": 0.21, "the_cell's_moment_μB": 0, "highest_filled_orbital": {"eV": 4.01, "percent_on_the_guest": 29}, "lowest_empty_orbital": {"eV": 5.73, "percent_on_the_guest": 1}}}}, "HSE06": {"moments_and_shares": "Hirshfeld's and Voronoi's, in our DFT code", "by_charge": {"+4": {"nearest_atoms_Å": {"O": [1.94, 1.94, 1.94, 1.94, 1.95, 1.95]}, "largest_move_of_a_host_atom_Å": 0.45, "the_cell's_moment_μB": 0, "highest_filled_orbital": {"eV": -0.16, "percent_on_the_guest": 0}, "lowest_empty_orbital": {"eV": 2.81, "percent_on_the_guest": 46}}, "+3": {"nearest_atoms_Å": {"O": [1.93, 1.93, 1.94, 1.94, 2.3, 2.31]}, "largest_move_of_a_host_atom_Å": 0.44, "the_cell's_moment_μB": 1, "moment_on_the_guest_μB": 0.95, "highest_filled_orbital": {"eV": -0.07, "percent_on_the_guest": 9}, "lowest_empty_orbital": {"eV": 2.7, "percent_on_the_guest": 40}}, "+2": {"nearest_atoms_Å": {"O": [2.16, 2.16, 2.16, 2.16, 2.18, 2.18], "F": [2.63, 2.63]}, "largest_move_of_a_host_atom_Å": 0.21, "the_cell's_moment_μB": 2, "moment_on_the_guest_μB": 1.6, "highest_filled_orbital": {"eV": 0.06, "percent_on_the_guest": 13}, "lowest_empty_orbital": {"eV": 4.65, "percent_on_the_guest": 77}}, "+1": {"nearest_atoms_Å": {"O": [2.01, 2.01], "F": [2.35, 2.35, 2.38, 2.38, 2.4, 2.4]}, "largest_move_of_a_host_atom_Å": 0.29, "the_cell's_moment_μB": 1, "moment_on_the_guest_μB": 0.91, "highest_filled_orbital": {"eV": 1.88, "percent_on_the_guest": 91}, "lowest_empty_orbital": {"eV": 6.29, "percent_on_the_guest": 58}}, "0": {"nearest_atoms_Å": {"O": [1.96, 1.96], "F": [2.49, 2.5]}, "largest_move_of_a_host_atom_Å": 0.35, "the_cell's_moment_μB": 0, "highest_filled_orbital": {"eV": 3.52, "percent_on_the_guest": 76}, "lowest_empty_orbital": {"eV": 6.68, "percent_on_the_guest": 1}}, "-2": {"nearest_atoms_Å": {"O": [2.06, 2.33, 2.34], "Y": [2.4, 2.47, 2.48]}, "largest_move_of_a_host_atom_Å": 0.22, "the_cell's_moment_μB": 0, "highest_filled_orbital": {"eV": 4.55, "percent_on_the_guest": 32}, "lowest_empty_orbital": {"eV": 6.86, "percent_on_the_guest": 0}}}}, "DD-RSH-CAM": {"moments_and_shares": "Hirshfeld's and Voronoi's, in our DFT code", "by_charge": {"+4": {"nearest_atoms_Å": {"O": [2.01, 2.02, 2.08, 2.12, 2.14, 2.15]}, "largest_move_of_a_host_atom_Å": 0.4, "the_cell's_moment_μB": 0, "moment_on_the_guest_μB": 1.79, "highest_filled_orbital": {"eV": -0.18, "percent_on_the_guest": 1}, "lowest_empty_orbital": {"eV": 4.62, "percent_on_the_guest": 1}}, "+2": {"nearest_atoms_Å": {"O": [2.15, 2.15, 2.16, 2.16, 2.18, 2.18], "F": [2.63, 2.63]}, "largest_move_of_a_host_atom_Å": 0.22, "the_cell's_moment_μB": 2, "moment_on_the_guest_μB": 1.78, "highest_filled_orbital": {"eV": -0.03, "percent_on_the_guest": 5}, "lowest_empty_orbital": {"eV": 8.49, "percent_on_the_guest": 0}}, "+1": {"nearest_atoms_Å": {"O": [2.04, 2.04], "F": [2.34, 2.34, 2.36, 2.37, 2.39, 2.39]}, "largest_move_of_a_host_atom_Å": 0.27, "the_cell's_moment_μB": 1, "moment_on_the_guest_μB": 0.96, "highest_filled_orbital": {"eV": 1.46, "percent_on_the_guest": 91}, "lowest_empty_orbital": {"eV": 8.53, "percent_on_the_guest": 0}}, "-1": {"nearest_atoms_Å": {"O": [2.05, 2.16, 2.19], "Y": [2.42], "F": [2.5]}, "largest_move_of_a_host_atom_Å": 0.29, "the_cell's_moment_μB": 1, "moment_on_the_guest_μB": 0.99, "highest_filled_orbital": {"eV": 5.29, "percent_on_the_guest": 33}, "lowest_empty_orbital": {"eV": 8.7, "percent_on_the_guest": 0}}, "-2": {"nearest_atoms_Å": {"O": [2.07, 2.34, 2.34], "Y": [2.39, 2.46, 2.47]}, "largest_move_of_a_host_atom_Å": 0.22, "the_cell's_moment_μB": 0, "highest_filled_orbital": {"eV": 5.39, "percent_on_the_guest": 33}, "lowest_empty_orbital": {"eV": 8.76, "percent_on_the_guest": 0}}}}}, "structure": {"host": {"relaxed_in": "r²SCAN", "relaxed_by": "our DFT code", "cell": {"a": 3.796, "c": 18.899}, "sites": [["Y", "6c", 0, 0, 0.2415], ["O", "6c", 0, 0, 0.1213], ["F", "6c", 0, 0, 0.3695]], "starting_structure": "a measured one from the Crystallography Open Database"}, "defect_in_r²SCAN": {"supercell_vectors_Å": [[7.592, -6.575, 0.0], [-7.592, -2.192, 6.3], [-1.898, -7.671, -6.3]], "the_16_nearest_atoms_from_the_guest_by_charge_Å": {"+4": [["O", -1.53, 0.89, -0.84], ["O", -1.53, -0.89, 0.84], ["O", 0.01, 1.78, 0.84], ["O", -0.01, -1.78, -0.85], ["O", 1.54, 0.9, -0.84], ["O", 1.55, -0.9, 0.83], ["F", 0.02, -0.02, 2.73], ["F", 0.0, 0.01, -2.74], ["Y", -1.98, 1.14, 1.63], ["Y", 1.98, -1.14, -1.64], ["Y", 2.0, 1.14, 1.64], ["Y", -2.0, -1.14, -1.64], ["Y", 0.01, -2.3, 1.65], ["Y", 0.0, 2.3, -1.66], ["O", 0.01, 4.31, -0.82], ["O", -3.72, 2.18, 0.8]], "+3": [["O", 0.02, -1.77, -0.81], ["O", -0.02, 1.77, 0.81], ["O", 1.55, 0.86, -0.81], ["O", -1.55, -0.87, 0.82], ["O", -1.83, 1.07, -0.92], ["O", 1.83, -1.07, 0.92], ["F", -0.08, 0.05, -2.68], ["F", 0.09, -0.05, 2.68], ["Y", -1.99, -1.08, -1.6], ["Y", 2.0, 1.08, 1.6], ["Y", -0.05, 2.28, -1.62], ["Y", 0.05, -2.28, 1.62], ["Y", -2.02, 1.18, 1.57], ["Y", 2.02, -1.18, -1.57], ["O", 0.01, 4.31, -0.8], ["O", 0.0, -4.31, 0.8]], "+2": [["O", 0.0, 1.98, 0.86], ["O", 0.01, -1.99, -0.86], ["O", -1.72, -0.99, 0.86], ["O", 1.72, 0.99, -0.86], ["O", -1.74, 1.0, -0.87], ["O", 1.74, -1.0, 0.87], ["F", -0.01, 0.0, -2.63], ["F", 0.01, 0.0, 2.63], ["Y", 0.0, 2.29, -1.56], ["Y", -1.98, -1.15, -1.57], ["Y", -1.98, 1.15, 1.56], ["Y", 1.98, 1.14, 1.57], ["Y", 0.0, -2.29, 1.57], ["Y", 1.99, -1.15, -1.56], ["O", 0.0, 4.36, -0.83], ["O", 0.0, -4.36, 0.84]], "+1": [["O", -0.01, 0.01, 1.99], ["O", 0.01, -0.01, -1.98], ["F", 1.95, -1.13, 0.63], ["F", -1.96, 1.14, -0.64], ["F", -1.98, -1.14, 0.64], ["F", 1.99, 1.14, -0.65], ["F", 0.01, 2.31, 0.64], ["F", -0.01, -2.32, -0.65], ["Y", 0.0, -2.29, 1.74], ["Y", 1.98, 1.15, 1.74], ["Y", 0.0, 2.29, -1.75], ["Y", -1.98, -1.15, -1.75], ["Y", -1.99, 1.15, 1.74], ["Y", 1.98, -1.15, -1.75], ["O", 1.89, -3.3, 2.29], ["O", 3.81, 0.01, 2.28]], "0": [["O", 0.0, 0.01, 1.95], ["O", 0.0, -0.01, -1.95], ["F", 2.07, -1.2, 0.66], ["F", -2.07, 1.2, -0.68], ["F", -2.09, -1.2, 0.66], ["F", 2.09, 1.2, -0.69], ["F", 0.01, 2.42, 0.65], ["F", -0.02, -2.43, -0.68], ["Y", -1.96, 1.13, 1.67], ["Y", -0.01, -2.26, 1.67], ["Y", 1.96, 1.13, 1.66], ["Y", 0.01, 2.26, -1.69], ["Y", 1.96, -1.13, -1.69], ["Y", -1.96, -1.13, -1.69], ["O", 1.88, -3.3, 2.29], ["O", -1.91, 3.3, 2.28]], "-2": [["O", 1.62, -0.95, 0.87], ["O", 1.66, 1.33, -0.96], ["O", -0.33, -2.11, -0.96], ["Y", 1.61, -0.93, -1.55], ["Y", 1.54, 1.34, 1.41], ["Y", -0.4, -2.02, 1.4], ["F", -0.4, 0.19, 2.6], ["Y", -0.38, 2.28, -1.38], ["Y", -2.16, -0.82, -1.39], ["F", -0.35, 0.19, -2.68], ["O", -0.35, 2.57, 0.92], ["O", -2.41, -0.99, 0.9], ["Y", -2.14, 1.22, 1.29], ["O", -2.42, 1.38, -0.98], ["O", 3.47, -2.01, -0.91], ["Y", 3.44, -2.03, 1.38]]}}}, "notes": {"on all the methods": ["Charges from +4 to −2 were calculated, in a supercell of 66 atoms whose images lie 10.0 Å apart. There, at one mean-value k-point, away from Γ, VASP relaxed 126 defect structures with PBEsol, and then, with r²SCAN, the best at each charge that the defect held. A relaxation stops, often at its first step in the second functional, once it is predicted to gain under 4 meV more in the first or 8 meV in the second (16 after its first step), and that gain is counted. One that runs out of steps may have up to 50 meV left. The size correction (after Kumagai and Oba) uses a static permittivity of 11.8 to 12.6 by axis. Of the structures in PBEsol, 84 began from random places, at charges of +4, +3, +2, +1, 0, −1 and −2, and one of these came to no usable end. Where PBEsol left other forms near the best there, the lowest few were relaxed in r²SCAN too. Last, twelve in PBEsol began from the best structure of a nearby charge. That stage found no clearly lower state that is counted. Since the first supercell's size can decide between close structures, two more of them, at charges of +1 and −2, were relaxed in r²SCAN in a larger one too. No clearly lower state came of that.", "Only its likeliest places and some random ones were calculated, so a lower one may have been missed.", "A guest that takes a host atom's site, and leaves that atom between the others, can count as this defect too, but the search often misses such forms. The values aren't compared with those of the two as separate defects, which may cost less.", "Only the nearest neighbours are listed, so longer bonds may be left out.", "Every value leaves out spin–orbit coupling, which in r²SCAN hardly changes the host's gap.", "The host was relaxed with its symmetry kept. On a coarser k-mesh that both codes took, VASP's gap with the supercell's PAW files differs from our DFT code's in HSE06 by −0.002 eV (+0.0%), and in DD-RSH-CAM by +0.013 eV (+0.2%).", "DD-RSH-CAM's share of exact exchange comes from the electronic permittivity in r²SCAN, and wasn't made self-consistent. Fitted to the screening in the random-phase approximation on r²SCAN's bands, its inverse range is 1.47 Å⁻¹.", "The search can still miss a lower structure. In 91 settled defects of a random sample, twelve further random starting structures at each charge that they held lowered the least energy at some Fermi level by over 0.1 eV in 11, in r²SCAN's first supercell. The median of those falls was 0.4 eV (17% of the gap), and the largest 1.9 eV. Counting unstable charges too, 27 of 424 states fell by over 0.1 eV. This record's values include no such further random structures.", "To scale any error here, 0.1 eV is 1.5% of this crystal's gap in HSE06. The tests and other runs of ours that the methods' notes cite mostly used earlier builds of the programs."], "on r²SCAN": ["Aligned by the mean electrostatic potential, HSE06's valence-band top lies 0.74 eV below r²SCAN's, and its conduction-band bottom 0.39 eV above r²SCAN's, whose gap is 5.50 eV with the supercell's settings. Unless it is said below, a deep level stays put while those edges move, so its depth changes by that edge's shift.", "With r²SCAN, VASP also relaxed the states that are stable or nearly so in a larger supercell, of 132 atoms whose images lie 12.8 Å apart, and corrected them likewise. That changed their energies by −0.31 eV at +4, −0.13 eV at +3, −0.06 eV at +2, +0.03 eV at +1, +0.05 eV at 0, 0.00 eV at −1 and 0.00 eV at −2. The results include those changes, while the structures and the relaxation that follows a capture are the first cell's. Any other charge takes the change of the nearest one that was repeated. Counting from the valence-band top, the first cell alone gave (+4/+3) at 0.23 eV; (+3/+2) at 0.83 eV; (+2/+1) at 2.67 eV; (+1/0) at 4.46 eV; (0/−2) at 5.74 eV. A still larger cell might move (+4/+3) by up to as much again, either way.", "The level (0/−2) takes more than one electron at once (negative U), and there the charge −1 lies 0.12 eV higher.", "At a charge of +2, with two unpaired electrons and 72% of the atoms' spin on one Ni, it has 6 O at 2.16 to 2.19 Å and 2 F at 2.63 Å. At a charge of +1, with one unpaired electron and 91% of the atoms' spin on one Ni, it has 2 O at 1.99 Å and 6 F at 2.34 to 2.40 Å. At a charge of +3, with one unpaired electron and 67% of the atoms' spin on one Ni, it has 6 O at 1.95 to 2.31 Å. At a charge of +4, it has 6 O at 1.97 Å. At a charge of 0, it has 2 O at 1.95 Å.", "At a charge of +2 the defect can capture an electron from the conduction-band bottom, which frees 3.88 eV. The atoms then rearrange, by 29.6 amu^½ Å in mass-weighted distance, and give 1.58 eV to phonons, so the emission peaks at 2.30 eV. Of that relaxation, 0.49 eV is the correction for the cell's size, mostly for the ions' polarisation beyond it. The motion and its forces are only those within the cell. An atom moves by 1.5 Å or more, even to the nearest copy of the final structure. Any error in HSE06's gap passes into these energies. One pair of parabolas doesn't describe so long a move, so the phonons' energy, the Huang–Rhys factor and the barrier can't be trusted. This isn't the light of a transition within Ni's own d or f shells, which wasn't calculated. The electron is taken from its band's edge, though by this method it first traps itself in this crystal, by perhaps 0.66 eV, which would lower the zero-phonon line by as much. In our tests of an earlier version of this method in GaN, emission peaks were 0.15 to 0.9 eV too low, or 4 to 26% of its gap.", "Where Ni has a partly filled d or f shell, its levels are less sure, since r²SCAN misplaces such a shell.", "With the Fermi level less than 1.32 eV above the valence-band top its energy is below zero, so it would form until it had pushed the Fermi level back.", "The size correction reaches 3.1 eV in the first supercell, so the energy at a charge of +4 and +3 is less sure. The level (+4/+3) lies inside r²SCAN's own valence band, and would leave the gap if it moved with that edge to HSE06's. By this method, the last hole at a charge of +4 and +3 is bound hardly more deeply, if at all, than one that traps itself in the perfect crystal, which gains 0.97 eV with its self-interaction avoided. So it may belong or pass to the host, and those charges may not be stable. Its structure at a charge of −2 isn't described here, and may differ by bonds that are broken or made. HSE06 often makes so wide a gap too narrow, by a few tenths of an eV or, in the widest, by over 2 eV, so levels may lie further from one edge or both than is given, and one just inside the true gap may be missed. The edges' error also passes into the formation energies of charged states, and of those with a shallow or localised carrier.", "The chemical potentials rest on energies at 0 K in r²SCAN, by our DFT code, of the elements, the host and any competing phases, each relaxed within its symmetry and searched for lower magnetic states in small cells. Those phases were picked from lists of known and predicted crystals by earlier calculations and learned potentials' estimates, so one may have been missed. Unmeasured cells that seem to be only the host with a little of the guest weren't counted."], "on HSE06": ["Our DFT code then relaxed the perfect cell and ten of the defect's structures in HSE06, on the same lattice. The perfect cell's atoms moved by up to 0.01 Å, which gained 0.02 eV, and the defect's structures were given the same moves beforehand. The valence-band top and the gap of 6.64 eV are HSE06's by our DFT code for the crystal's own cell, whose atoms were relaxed likewise, but on a k-mesh and with its symmetry kept. That hardly changed the gap.", "At each structure's end our DFT code searched for a lower electronic state, with the net spin free. The atoms were held in that search, so it can miss a state that is lower only once they have moved. For the states that count it found none more than 0.03 eV lower.", "At a charge of +4 the defect was also relaxed from the structure and spin that it has in DD-RSH-CAM, which gave no clearly lower state that it holds tightly. At a charge of −1 the defect was also relaxed from the structure and spin that it has in DD-RSH-CAM, which gave no clearly lower state that it holds tightly. At a charge of 0 the defect was also relaxed from the structure and spin that it has in DD-RSH-CAM, which gave no clearly lower state that it holds tightly.", "With r²SCAN, VASP also relaxed the states that are stable or nearly so in a larger supercell, of 132 atoms whose images lie 12.8 Å apart, and corrected them likewise. That changed their energies by −0.31 eV at +4, −0.13 eV at +3, −0.06 eV at +2, +0.03 eV at +1, +0.05 eV at 0, 0.00 eV at −1 and 0.00 eV at −2. HSE06 wasn't run in that cell, and its energies at those charges are given the same changes. A still larger cell might move a level by up to as much again, either way. Any other charge takes the change of the nearest one that was repeated.", "As the Fermi level rises through the gap, the defect's charge goes from +4 to +3, then +2, then +1, then 0, then −2. (+4/+3) lies 0.18 eV above the valence-band top and 6.46 eV below the conduction-band bottom. (+3/+2) lies 0.61 eV above the valence-band top and 6.02 eV below the conduction-band bottom. (+2/+1) lies 2.70 eV above the valence-band top and 3.94 eV below the conduction-band bottom. (+1/0) lies 5.05 eV above the valence-band top and 1.59 eV below the conduction-band bottom. (0/−2) lies 5.86 eV above the valence-band top and 0.78 eV below the conduction-band bottom. It takes more than one electron at once (negative U), and there the charge −1 lies 0.13 eV higher.", "Counting from the valence-band top, the study from r²SCAN's energies, in the same gap, has (+4/+3) at 0.41 eV; (+3/+2) at 0.90 eV; (+2/+1) at 2.76 eV; (+1/0) at 4.48 eV; (0/−2) at 5.72 eV.", "At a charge of +2, with two unpaired electrons and 78% of the atoms' spin on one Ni, it has 6 O at 2.16 to 2.18 Å and 2 F at 2.63 Å. At a charge of +3, with one unpaired electron and 71% of the atoms' spin on one Ni, it has 6 O at 1.93 to 2.31 Å. At a charge of +1, with one unpaired electron and 92% of the atoms' spin on one Ni, it has 2 O at 2.01 Å and 6 F at 2.35 to 2.40 Å. At a charge of +4, it has 6 O at 1.94 Å. At a charge of 0, it has 2 O at 1.96 Å.", "The defect's own relaxation in HSE06 gained 0.06 eV at +4, 0.03 eV at +3, 0.01 eV at +2, 0.01 eV at +1, 0.01 eV at 0, 0.01 eV at −1 and 0.01 eV at −2.", "At a charge of +2 the defect can capture an electron from the conduction-band bottom, which frees 3.94 eV. The atoms then rearrange, by 29.6 amu^½ Å in mass-weighted distance, and give 1.69 eV to phonons, so the emission peaks at 2.26 eV. Of that relaxation, 0.49 eV is the correction for the cell's size, mostly for the ions' polarisation beyond it. The motion and its forces are only those within the cell. An atom moves by 1.5 Å or more, even to the nearest copy of the final structure. Any error in HSE06's gap passes into these energies. One pair of parabolas doesn't describe so long a move, so the phonons' energy, the Huang–Rhys factor and the barrier can't be trusted. This isn't the light of a transition within Ni's own d or f shells, which wasn't calculated. This hybrid's light, as it's calculated here, wasn't checked against measurement.", "Where Ni has a partly filled d or f shell, its levels are less sure, since its starting structures and spins come from semilocal functionals, and a hybrid too can misplace such a shell. That near the valence-band top, and at so high a charge, (+4/+3) may not lie in the gap at all, given the error of the correction for the cell's size.", "In the study in r²SCAN, the last hole at a charge of +4 and +3 is bound hardly more deeply, if at all, than one that traps itself in the perfect crystal, which gains 0.97 eV with its self-interaction avoided. So it may belong or pass to the host, and those charges may not be stable. HSE06 often makes so wide a gap too narrow, by a few tenths of an eV or, in the widest, by over 2 eV, so levels may lie further from one edge or both than is given, and one just inside the true gap may be missed."], "on DD-RSH-CAM": ["Our DFT code then relaxed the perfect cell and ten of the defect's structures in DD-RSH-CAM, on the same lattice. The perfect cell's atoms moved by up to 0.01 Å, which gained 0.02 eV, and the defect's structures were given the same moves beforehand. The valence-band top and the gap of 8.52 eV are DD-RSH-CAM's by our DFT code for the crystal's own cell, whose atoms were relaxed likewise, but on a k-mesh and with its symmetry kept. That hardly changed the gap. DD-RSH-CAM's share of exact exchange falls from 100% at short range to 31% at long range, which is the inverse of the crystal's electronic permittivity, and is half way between at 0.3 Å.", "At each structure's end our DFT code searched for a lower electronic state, with the net spin free. The atoms were held in that search, so it can miss a state that is lower only once they have moved. At a charge of +4 the state that counts is that search's, with opposed moments and no net spin, and lies 1.74 eV below the state with no net spin from which the search began, which is part of its gain on relaxing. At a charge of 0 the state that counts is that search's, with opposed moments and no net spin, and lies 0.39 eV below the state with no net spin from which the search began, which is part of its gain on relaxing. At a charge of −1 the state that counts is that search's, with one unpaired electron, and lies 1.02 eV below the state with one unpaired electron from which the search began, which is part of its gain on relaxing.", "At a charge of +4 the defect was also relaxed from the structure and spin that it has in HSE06, which gave no clearly lower state that it holds tightly. At a charge of −1 the defect was also relaxed from the structure and spin that it has in HSE06, which gave no clearly lower state that it holds tightly. At a charge of 0 the defect was also relaxed from the structure and spin that it has in HSE06, which gave no clearly lower state that it holds tightly.", "With r²SCAN, VASP also relaxed the states that are stable or nearly so in a larger supercell, of 132 atoms whose images lie 12.8 Å apart, and corrected them likewise. That changed their energies by −0.31 eV at +4, −0.13 eV at +3, −0.06 eV at +2, +0.03 eV at +1, +0.05 eV at 0, 0.00 eV at −1 and 0.00 eV at −2. DD-RSH-CAM wasn't run in that cell, and its energies at those charges are given the same changes. A still larger cell might move a level by up to as much again, either way. Any other charge takes the change of the nearest one that was repeated.", "As the Fermi level rises through the gap, the defect's charge goes from +4 to +2, then +1, then −1, then −2. (+4/+2) lies 1.29 eV above the valence-band top and 7.23 eV below the conduction-band bottom. It takes more than one electron at once (negative U), and there the charge +3 lies 0.25 eV higher. (+2/+1) lies 4.77 eV above the valence-band top and 3.75 eV below the conduction-band bottom. (+1/−1) lies 7.15 eV above the valence-band top and 1.38 eV below the conduction-band bottom. It takes more than one electron at once (negative U), and there the charge 0 lies 0.33 eV higher. (−1/−2) lies 8.24 eV above the valence-band top and 0.29 eV below the conduction-band bottom.", "Counting from the valence-band top, the study from r²SCAN's energies, in HSE06's gap of 6.6 eV, has (+4/+3) at 0.41 eV; (+3/+2) at 0.90 eV; (+2/+1) at 2.76 eV; (+1/0) at 4.48 eV; (0/−2) at 5.72 eV. That puts (+4/+3) 6.23 eV, (+3/+2) 5.74 eV, (+2/+1) 3.88 eV, (+1/0) 2.16 eV and (0/−2) 0.92 eV below HSE06's conduction-band bottom.", "At a charge of +2, with two unpaired electrons and 87% of the atoms' spin on one Ni, it has 6 O at 2.15 to 2.18 Å. At a charge of +1, with one unpaired electron and 96% of the atoms' spin on one Ni, it has 2 O at 2.04 Å and 6 F at 2.34 to 2.39 Å. At a charge of +4, it has 6 O at 2.01 to 2.15 Å. At a charge of −1, with one unpaired electron and 90% of the atoms' spin on one Ni, it has 3 O at 2.05 to 2.19 Å, 1 Y at 2.42 Å and 1 F at 2.50 Å. At a charge of −2, it has 3 O at 2.07 to 2.34 Å and 3 Y at 2.39 to 2.47 Å.", "The defect's own relaxation in DD-RSH-CAM gained 2.08 eV at +4, 0.06 eV at +3, 0.03 eV at +2, 0.03 eV at +1, 0.41 eV at 0, 1.05 eV at −1 and 0.03 eV at −2.", "At a charge of +1 the defect can capture a hole from the valence-band top, which frees 4.77 eV. The atoms then rearrange, by 29.6 amu^½ Å in mass-weighted distance, and give 1.29 eV to phonons, so the emission peaks at 3.48 eV. Of that relaxation, 0.48 eV is the correction for the cell's size, mostly for the ions' polarisation beyond it. The motion and its forces are only those within the cell. An atom moves by 1.5 Å or more, even to the nearest copy of the final structure. Any error in DD-RSH-CAM's gap passes into these energies. So this capture's relaxation probably includes a step from one well to another, which one pair of parabolas doesn't describe, and no phonon energy, Huang–Rhys factor, barrier or width is given. This isn't the light of a transition within Ni's own d or f shells, which wasn't calculated. This hybrid's light, as it's calculated here, wasn't checked against measurement.", "Where Ni has a partly filled d or f shell, its levels are less sure, since its starting structures and spins come from semilocal functionals, and a hybrid too can misplace such a shell. That near the conduction-band bottom, and at so high a charge, (−1/−2) may not lie in the gap at all, given the error of the correction for the cell's size.", "In the study in r²SCAN, the last hole at a charge of +4 is bound hardly more deeply, if at all, than one that traps itself in the perfect crystal, which gains 0.97 eV with its self-interaction avoided. So it may belong or pass to the host, and that charge may not be stable. In our tests on oxides of Zn, Cd or main-group metals, DD-RSH-CAM's gap was usually wider than the measured one, in nine of them by 0.7 eV on average. So this gap may be too wide, and levels may lie nearer one edge or both than is given.", "The search can miss holes that are trapped on separate anions, and the hybrid was given a further start for them only where its notes say so, on one choice of atoms. So a state with several holes may lie lower than any here, by some tenths of an eV or more, which would move or add levels on the valence band's side.", "No charge more positive than +4 was calculated, though it may reach one, so a level may be missing, and the formation energy too high."]}, "run_times": ["HSE06 single point, with a search for lower states, in our DFT code, 2 runs (66 to 67 atoms): 251 to 959 s each on 8 vCPUs (AMD EPYC).", "HSE06 relaxation, with a search for lower states, in our DFT code, 12 runs (66 to 67 atoms): 174 to 2,307 s each on 8 vCPUs (AMD EPYC, Intel Xeon).", "HSE06 band edges of the host in our DFT code (6 atoms): 12 s on 16 vCPUs (AMD EPYC).", "HSE06 relaxation of the host's own cell in our DFT code (6 atoms): 43 s on 8 vCPUs (AMD EPYC).", "HSE06 band edges of the host in our DFT code (6 atoms): 22 s on 8 vCPUs (AMD EPYC).", "DD-RSH-CAM single point, with a search for lower states, in our DFT code, 2 runs (66 to 67 atoms): 415 to 2,231 s each on 8 vCPUs (AMD EPYC).", "DD-RSH-CAM relaxation, with a search for lower states, in our DFT code, 12 runs (66 to 67 atoms): 368 to 7,180 s each on 8 vCPUs (AMD EPYC).", "DD-RSH-CAM band edges of the host in our DFT code (6 atoms): 27 s on 16 vCPUs (AMD EPYC).", "DD-RSH-CAM relaxation of the host's own cell in our DFT code (6 atoms): 59 s on 8 vCPUs (AMD EPYC).", "DD-RSH-CAM band edges of the host in our DFT code (6 atoms): 104 s on 8 vCPUs (Intel Xeon).", "HSE06 single point of a reference in our DFT code (1 atoms): 104 s on 8 vCPUs (AMD EPYC).", "r²SCAN single point, with a search for lower states, in our DFT code, 7 runs (66 to 67 atoms): 31 to 214 s each on 8 vCPUs (AMD EPYC, Intel Xeon).", "r²SCAN single point of a reference in our DFT code (1 atoms): 10 s on 8 vCPUs (Intel Xeon).", "G₀W₀ of the host in our DFT code (6 atoms): 42 s on 16 vCPUs (AMD EPYC).", "G₀W₀ of a doped supercell in our DFT code, 2 runs (67 atoms): 51 to 53 s each on 16 vCPUs (AMD EPYC)."]}